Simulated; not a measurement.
{"formula": "Mg4NiCu2", "space_group": "R-3m", "property": "electric field gradients and quadrupole couplings", "method": {"name": "r²SCAN", "program": "dft", "known_error": "In our tests on 74 crystals, 83 quadrupole couplings of various elements lay typically 10% from the measured ones, and within 25% four times in five, though small ones can be far off."}, "caution": "Some of these results are doubtful; see the notes after them.", "structure": {"cell": {"a": 4.356, "c": 21.176}, "sites": [["Mg", "6c", 0, 0, 0.1266], ["Mg", "6c", 0, 0, 0.3779], ["Ni", "3a", 0, 0, 0], ["Cu", "6c", 0, 0, 0.2567]], "relaxed_in": "r²SCAN", "starting_structure": "a calculated one from the Alexandria database"}, "values": {"sites": null}, "ground_state": {"method": "r²SCAN", "program": "dft", "energy_above_hull_meV_per_atom": 83, "magnetic_order": "none"}, "notes_on_the_results": {"notes": ["The gradients are for atoms at rest. Vzz is the tensor's principal value of largest size, in 10²¹ V/m², and η its asymmetry. C_Q is the size of eQVzz/h, for ⁶³Cu, which has spin 3/2 and Q = −220 mb (Stone, IAEA, INDC(NDS)-0833, 2021). A site's number counts its element's sites in the structure's order. None is given as a value, since a gradient at Cu didn't settle.", "The gradient at Cu didn't settle, since its Vzz of about −0.32 changes by 0.12 on a coarser mesh of k-points.", "Vzz at other sites: Mg1 −1.49, Mg2 +1.51, Ni +0.23. Vzz at Ni is unsure, since it changes much with the k-points.", "At another element's site that isn't called unsure, a coarser mesh of k-points may change the gradient by up to a quarter, or by 0.04 × 10²¹ V/m² where it is small."]}, "run_times": {"this_property": ["r²SCAN single point with electric field gradients (7 atoms, 4,000 k-points): 14 s on 16 vCPUs (AMD EPYC).", "r²SCAN single point with electric field gradients (7 atoms, 1,728 k-points): 23 s on 4 vCPUs (AMD EPYC).", "Together these used 5.3 vCPU-minutes."]}}